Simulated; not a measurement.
{"series": "Wet etching of Si(OH)₃–CH=CH₂, with 3 further water molecules", "what_changes": "the etchant", "about": "These values are gathered from the members' own records, and the series may have further members that aren't given here. A pair of members is compared in the methods that have both. The methods disagree on it if two put it in opposite orders, each by more than any stated margin, and it's otherwise too close to tell if one is within that margin. Signs are counted likewise. A percentage is null where the mean size is within the margin. Agreement between methods doesn't show that they're right.", "quantities": [{"quantity": "the free-energy barrier at 25 °C, in kJ/mol, as the largest rise from the separate reactants, their complex or an intermediate", "methods_and_checks": ["Each cluster is a free molecule, whose name gives the bond that breaks after a dash, or as atoms 1 and 2 of its SMILES, and one step's rate isn't a film's etch rate. The functionals' values are def2-TZVPD single points by PySCF 2.15.1, in SMD water unless another continuum is named, on B3LYP-D4's structures, which a learned potential proposed, and with B3LYP-D4's vibrations. Any CCSD(T) is Psi4 1.11's DLPNO, with MP2's correction to the basis limit and ωB97M-V's solvation. The separate reactants are the cluster alone, and the etchant with its waters, each at 1 mol/L but for water, which is pure. Every method's barrier is along the path whose top is the lowest found by ωB97M-V, though it may start from a minimum beside that path, and every method's highest free energy is on that same path, which needn't be the lowest by the other methods. These calculations missed their check against measurements. ωB97M-V's barriers are 13 kJ/mol (17%) off on average for molecules in water, and order 49 of 53 clearly different pairs rightly, but its differences are about as far off as the measured ones are large. Against films' etch rates it's 27 kJ/mol (30%) off for Si, Ge and their compounds, and 44 (54%) too low for metals' oxides. It orders only 24 of 35 clear pairs of films rightly, and wrongly makes nitride faster than silica in dilute HF, and Ge slower than Si in H₂O₂.", {"for": ["OH⁻", "H₃O⁺ (hydrolysis)"], "about": "Water's own path also runs in such a bath, so a barrier above water's doesn't mean that this etchant slows the step."}, {"for": ["H₃O⁺ (hydrolysis)"], "about": "H₃O⁺ has to stay beside the bond, and one of its own few waters attacks, so its barrier is probably higher than in a bath. "}], "members": [{"member": "water", "note": "Direct. Its record lists a doubt.", "ωB97M-V": 166.1, "PBE0-D3(BJ)": 159.1, "r²SCAN-D4": 141.1, "LC-ωPBE-D3(BJ)": 166.9, "CCSD(T)": 178.8, "ωB97M-V in C-PCM": 172.7}, {"member": "OH⁻", "note": "Associative. Its record lists a doubt.", "ωB97M-V": 106.7, "PBE0-D3(BJ)": 114.7, "r²SCAN-D4": 114.0, "LC-ωPBE-D3(BJ)": 119.6, "CCSD(T)": 111.4, "ωB97M-V in C-PCM": 101.5}, {"member": "H₃O⁺ (hydrolysis)", "note": "Direct.", "PBE0-D3(BJ)": 127.1, "r²SCAN-D4": 116.5, "LC-ωPBE-D3(BJ)": 142.9, "CCSD(T)": 148.7, "ωB97M-V in C-PCM": 136.9}, {"member": "HF", "note": "Associative.", "ωB97M-V": 135.8, "PBE0-D3(BJ)": 130.1, "r²SCAN-D4": 111.8, "LC-ωPBE-D3(BJ)": 140.7, "CCSD(T)": 143.9, "ωB97M-V in C-PCM": 143.1}, {"member": "F⁻", "note": "Associative.", "ωB97M-V": 141.2, "PBE0-D3(BJ)": 139.8, "r²SCAN-D4": 122.9, "LC-ωPBE-D3(BJ)": 157.8, "CCSD(T)": 145.4, "ωB97M-V in C-PCM": 133.7}, {"member": "HF₂⁻", "note": "Associative.", "ωB97M-V": 129.6, "PBE0-D3(BJ)": 126.2, "r²SCAN-D4": 105.5, "LC-ωPBE-D3(BJ)": 139.5, "CCSD(T)": 136.1, "ωB97M-V in C-PCM": 131.6}]}, {"quantity": "the path's highest free energy above the separate reactants at 25 °C, in kJ/mol", "methods_and_checks": ["Each cluster is a free molecule, whose name gives the bond that breaks after a dash, or as atoms 1 and 2 of its SMILES, and one step's rate isn't a film's etch rate. The functionals' values are def2-TZVPD single points by PySCF 2.15.1, in SMD water unless another continuum is named, on B3LYP-D4's structures, which a learned potential proposed, and with B3LYP-D4's vibrations. Any CCSD(T) is Psi4 1.11's DLPNO, with MP2's correction to the basis limit and ωB97M-V's solvation. The separate reactants are the cluster alone, and the etchant with its waters, each at 1 mol/L but for water, which is pure. Every method's barrier is along the path whose top is the lowest found by ωB97M-V, though it may start from a minimum beside that path, and every method's highest free energy is on that same path, which needn't be the lowest by the other methods. These calculations missed their check against measurements. ωB97M-V's barriers are 13 kJ/mol (17%) off on average for molecules in water, and order 49 of 53 clearly different pairs rightly, but its differences are about as far off as the measured ones are large. Against films' etch rates it's 27 kJ/mol (30%) off for Si, Ge and their compounds, and 44 (54%) too low for metals' oxides. It orders only 24 of 35 clear pairs of films rightly, and wrongly makes nitride faster than silica in dilute HF, and Ge slower than Si in H₂O₂.", {"for": ["OH⁻", "H₃O⁺ (hydrolysis)"], "about": "Water's own path also runs in such a bath, so a barrier above water's doesn't mean that this etchant slows the step."}, {"for": ["H₃O⁺ (hydrolysis)"], "about": "H₃O⁺ has to stay beside the bond, and one of its own few waters attacks, so its barrier is probably higher than in a bath. "}], "members": [{"member": "water", "ωB97M-V": 166.1, "PBE0-D3(BJ)": 159.1, "r²SCAN-D4": 141.1, "LC-ωPBE-D3(BJ)": 166.9, "CCSD(T)": 178.8, "ωB97M-V in C-PCM": 172.7}, {"member": "OH⁻", "ωB97M-V": 99.2, "PBE0-D3(BJ)": 104.5, "r²SCAN-D4": 99.5, "LC-ωPBE-D3(BJ)": 116.8, "CCSD(T)": 103.5, "ωB97M-V in C-PCM": 89.5}, {"member": "H₃O⁺ (hydrolysis)", "PBE0-D3(BJ)": 127.1, "r²SCAN-D4": 116.5, "LC-ωPBE-D3(BJ)": 142.9, "CCSD(T)": 148.7, "ωB97M-V in C-PCM": 136.9}, {"member": "HF", "ωB97M-V": 135.8, "PBE0-D3(BJ)": 130.1, "r²SCAN-D4": 111.8, "LC-ωPBE-D3(BJ)": 140.7, "CCSD(T)": 143.9, "ωB97M-V in C-PCM": 143.1}, {"member": "F⁻", "ωB97M-V": 141.2, "PBE0-D3(BJ)": 139.8, "r²SCAN-D4": 122.9, "LC-ωPBE-D3(BJ)": 157.8, "CCSD(T)": 145.4, "ωB97M-V in C-PCM": 133.7}, {"member": "HF₂⁻", "ωB97M-V": 129.6, "PBE0-D3(BJ)": 126.2, "r²SCAN-D4": 105.5, "LC-ωPBE-D3(BJ)": 139.5, "CCSD(T)": 136.1, "ωB97M-V in C-PCM": 131.6}]}, {"quantity": "the free energy of the whole reaction with the neutral reagent, between separate molecules with no explicit water at 25 °C, in kJ/mol", "methods_and_checks": ["Each cluster is a free molecule, whose name gives the bond that breaks after a dash, or as atoms 1 and 2 of its SMILES, and one step's rate isn't a film's etch rate. The functionals' values are def2-TZVPD single points by PySCF 2.15.1, in SMD water unless another continuum is named, on B3LYP-D4's structures, which a learned potential proposed, and with B3LYP-D4's vibrations. Any CCSD(T) is Psi4 1.11's DLPNO, with MP2's correction to the basis limit and ωB97M-V's solvation. The separate reactants are the cluster alone, and the etchant with its waters, each at 1 mol/L but for water, which is pure.", "Against eight measured equilibria, ωB97M-V's net reactions are 28 kJ/mol (109%) too favourable for the four in which HF replaces a borate's OH, and 6 (47%) off on average for the rest.", {"for": ["HF"], "about": "Against the NBS tables (Wagman et al., J. Phys. Chem. Ref. Data 11, Suppl. 2, 1982), ωB97M-V in SMD hydrates a lone HF 14 kJ/mol (43%) too weakly, and a water 4 kJ/mol (16%) too strongly, which by itself makes the side with HF too high."}], "members": [{"member": "water", "ωB97M-V": -103.3, "PBE0-D3(BJ)": -96.8, "r²SCAN-D4": -105.8, "LC-ωPBE-D3(BJ)": -98.9, "CCSD(T)": -103.4, "ωB97M-V in C-PCM": -109.3}, {"member": "HF", "ωB97M-V": -137.4, "PBE0-D3(BJ)": -129.7, "r²SCAN-D4": -142.1, "LC-ωPBE-D3(BJ)": -131.9, "CCSD(T)": -138.5, "ωB97M-V in C-PCM": -141.1}], "agreement": {"margin": 4.0, "all methods": {"on_each_member's_sign": {"agree": 2, "disagree": 0}, "on_each_pair's_order": {"agree": 1, "disagree": 0}}, "PBE0-D3(BJ) against ωB97M-V": {"on_each_member's_sign": {"agree": 2, "disagree": 0}, "on_each_pair's_order": {"agree": 1, "disagree": 0}, "mean_difference": 7.1, "mean_absolute_difference_as_percent_of_the_mean_size": 5.9, "mean_absolute_difference_in_changes_between_members_as_percent_of_their_mean_size": 3.5}, "r²SCAN-D4 against ωB97M-V": {"on_each_member's_sign": {"agree": 2, "disagree": 0}, "on_each_pair's_order": {"agree": 1, "disagree": 0}, "mean_difference": -3.6, "mean_absolute_difference_as_percent_of_the_mean_size": 3.0, "mean_absolute_difference_in_changes_between_members_as_percent_of_their_mean_size": 6.5}, "LC-ωPBE-D3(BJ) against ωB97M-V": {"on_each_member's_sign": {"agree": 2, "disagree": 0}, "on_each_pair's_order": {"agree": 1, "disagree": 0}, "mean_difference": 4.95, "mean_absolute_difference_as_percent_of_the_mean_size": 4.1, "mean_absolute_difference_in_changes_between_members_as_percent_of_their_mean_size": 3.2}, "CCSD(T) against ωB97M-V": {"on_each_member's_sign": {"agree": 2, "disagree": 0}, "on_each_pair's_order": {"agree": 1, "disagree": 0}, "mean_difference": -0.6, "mean_absolute_difference_as_percent_of_the_mean_size": 0.5, "mean_absolute_difference_in_changes_between_members_as_percent_of_their_mean_size": 2.9}, "ωB97M-V in C-PCM against ωB97M-V": {"on_each_member's_sign": {"agree": 2, "disagree": 0}, "on_each_pair's_order": {"agree": 1, "disagree": 0}, "mean_difference": -4.85, "mean_absolute_difference_as_percent_of_the_mean_size": 4.0, "mean_absolute_difference_in_changes_between_members_as_percent_of_their_mean_size": 6.7}}}]}